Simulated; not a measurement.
{"formula": "Mg2Au6ZnAl", "space_group": "P-1", "property": "plasma frequency and Fermi velocity", "method": {"name": "r²SCAN", "program": "The DFT code and BoltzTraP2 26.3.1", "known_error": "In our tests on 28 metals, its plasma frequencies missed the measured ones by 13% in the median and were mostly too high, most of all in the magnets Fe and FeSn, at 1.7 and 2.6 times the measured."}, "notes": ["BoltzTraP2 interpolated the bands from 5618 irreducible k-points. The sums over the Fermi surface are at 300 K, without spin–orbit coupling. The plasma frequency is Drude's, unscreened. All electrons are taken to have one mean free path λ, which isn't calculated. Correlations that make electrons heavier are left out."], "values": {"plasma_frequency_eV": 6.49, "rms_fermi_velocity_1e5_m_per_s": 10.2, "resistivity_times_mean_free_path_1e-16_ohm_m2": 12.5, "lowest_plasma_frequency_eV": 5.74, "highest_plasma_frequency_eV": 7.05, "resistivity_times_mean_free_path_along_best_axis_1e-16_ohm_m2": 11.0, "resistivity_times_mean_free_path_along_worst_axis_1e-16_ohm_m2": 15.2}, "structure": {"cell": {"a": 4.823, "b": 5.132, "c": 7.346, "alpha": 72.26, "beta": 78.14, "gamma": 84.34}, "sites": [["Mg", "2i", 0.0535, 0.3882, 0.2134], ["Au", "2i", 0.0532, 0.7902, 0.3874], ["Au", "2i", 0.4398, 0.8867, 0.7037], ["Au", "2i", 0.4385, 0.3064, 0.8964], ["Zn", "1a", 0, 0, 0], ["Al", "1h", 0.5, 0.5, 0.5]], "relaxed_in": "r²SCAN", "starting_structure": "a calculated one from the Alexandria database"}, "ground_state": {"method": "r²SCAN", "program": "dft", "energy_above_hull_meV_per_atom": 64, "magnetic_order": "none"}, "notes_on_the_results": {"notes": ["The plasma frequency is 7.05 eV at 12° from a, 6.61 at 21° from [01−1] and 5.74 at 7° from [1−1−1], with a root mean square of 6.49. On their own k-mesh, these sums have 0.26 states per eV and atom at the Fermi level.", "The resistivity times λ is 11.0 × 10⁻¹⁶ Ω m² at 18° from a, 12.0 at 24° from [11−1] and 15.2 at 7° from [1−1−1], with a harmonic mean of 12.5."]}, "run_times": {"this_property": ["r²SCAN single point with band energies, 12 runs (10 atoms, 280 k-points): from 17 s (bands at 320 k-points) to 30 s (bands at 1,123 k-points) on 16 vCPUs, summing to 4.7 min.", "BoltzTraP2, band interpolation and Boltzmann transport, 3 runs (10 atoms, 5 bands): from 12 s (242 irreducible k-points) to 19 s (1,882 irreducible k-points) on 4 vCPUs (Intel Xeon), summing to 43 s.", "BoltzTraP2, band interpolation and Boltzmann transport (10 atoms, 5 bands, 5,618 irreducible k-points): 61 s on 32 vCPUs (AMD EPYC).", "Together these used 1.8 vCPU-hours."]}}